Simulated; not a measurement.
{"formula": "ZnCrSF5", "space_group": "P1", "property": "surface energy and band edges", "of": {"face": "(0 1 0)", "terminations": ["half a plane of F, with Zn at 1.27 Å beneath it as cut", "half a plane of F, with F at 0.24 Å and 2 F at 1.23 Å beneath it as cut"]}, "method": {"name": "r²SCAN+U (U = 1 eV on Cr) on a slab", "program": "dft"}, "notes": ["The cut leaves half of one plane on each side, and a face that ends in a whole plane can have very different values.", "The cut breaks 3.5 Zn–F (1.96 Å) and 1.2 Cr–F (1.90 Å) bonds per nm², for the two new faces together.", "The slab's two sides differ, so its energy and stress are their means, and any pair of numbers is in the order of the terminations.", "With a U, the d or f electrons at a face may have several states, and no other was sought.", "The slab is bare and stoichiometric. A learned potential (PET-OMat) chose its cut.", "The remaining notes are on the crystal's structure and ground state.", "In our tests on five chlorides and bromides, the gap in r²SCAN with a U was up to 1.5 eV too narrow. We have tested no fluoride, whose gap may be several eV too narrow.", "r²SCAN+U can choose the wrong magnetic order, or give one to a crystal that really has none."], "caution": "Some of these results are doubtful; see the notes after them.", "values": {"mean_surface_energy_J_per_m2": null, "ionisation_energy_eV": null, "electron_affinity_eV": null}, "structure": {"cell": {"a": 6.148, "b": 6.894, "c": 7.156, "alpha": 62.41, "beta": 79.26, "gamma": 95.75}, "sites": [["Zn", "1a", 0, 0, 0], ["Zn", "1a", 0.4246, 0.3697, 0.3742], ["Cr", "1a", 0.9195, 0.4895, -0.0137], ["Cr", "1a", 0.9191, 0.4747, 0.4943], ["S", "1a", 0.2342, 0.0715, 0.3584], ["S", "1a", 0.3343, 0.177, 0.0483], ["F", "1a", 0.2426, 0.5816, 0.3863], ["F", "1a", 0.2197, 0.4447, 0.8927], ["F", "1a", 0.6333, 0.5423, 0.0818], ["F", "1a", 0.5989, 0.3447, 0.5787], ["F", "1a", 0.8579, 0.7472, 0.2931], ["F", "1a", 0.8826, 0.5793, 0.7012], ["F", "1a", 0.8085, 0.1845, 0.0739], ["F", "1a", 1.063, 0.7872, -0.1019], ["F", "1a", 0.9484, 0.3821, 0.2781], ["F", "1a", 0.9916, 0.2019, 0.692]], "relaxed_in": "r²SCAN+U (U = 1 eV on Cr)", "starting_structure": "a calculated one from the Alexandria database", "slab": {"atoms": 96, "thickness_A": 17.9, "surface_cell": {"a": 6.15, "b": 14.31, "gamma": 100.7}}}, "ground_state": {"method": "r²SCAN+U", "program": "dft", "energy_above_hull_meV_per_atom": 175, "magnetic_order": "ferrimagnetic"}, "notes_on_the_results": {"notes": ["As cut, the slab has an electric field inside, from a polar cut or from charge that passes between its sides, and it wasn't relaxed. Another termination of this face needn't have one. Such a field tilts a slab's levels, and makes its energy depend on its thickness. So its figures are unreliable, and none is given as a value.", "The remaining notes are on the crystal's structure and ground state.", "The crystal's relaxation moved far from the starting structure.", "Its opposed Cr moments are equal, as in an antiferromagnet, and it counts as ferrimagnetic only because no symmetry relates their sites."], "on_the_method": {"known_error": "None applies, since it gives no value."}}, "run_times": {"this_property": ["The learned potential PET-OMat, first guess at the structure, which DFT may not use (16 atoms): 15 s on 4 vCPUs (AMD EPYC).", "The learned potential PET-OMat, screening and relaxations of candidate slabs, 6 runs (at most 96 atoms): from 1.9 min (1 face) to 8.4 min (13 faces) on 16 vCPUs, summing to 21 min.", "r²SCAN+U single point, 41 runs (spin-polarised): from 13 s (16 atoms, 45 k-points) to 30 min (96 atoms, 36 k-points, cell with vacuum) on 16 vCPUs (AMD EPYC), summing to 3.5 h.", "r²SCAN+U single point (160 atoms, 35 k-points, spin-polarised, cell with vacuum): 27 min on 32 vCPUs (AMD EPYC).", "r²SCAN+U relaxation in a fixed cell, 3 runs (spin-polarised, cell with vacuum): from 1.7 min (48 atoms, 6 k-points, 7 steps) to 10 min (80 atoms, 30 k-points, 6 steps) on 16 vCPUs (AMD EPYC), summing to 15 min.", "r²SCAN+U single point with band energies, 2 runs (spin-polarised): 11 s (16 atoms, 36 k-points, bands at 1 k-point) and 16 min (80 atoms, 56 k-points, bands at 20 k-points, cell with vacuum) on 16 vCPUs (AMD EPYC).", "HSE06 single point with band energies (16 atoms, 36 k-points, bands at 4 k-points, spin-polarised): 56 s on 16 vCPUs (AMD EPYC).", "HSE06 single point (48 atoms, 9 k-points, spin-polarised, cell with vacuum): 7.1 min on 16 vCPUs (AMD EPYC).", "Together these used 86 vCPU-hours.", "These runs were for 12 cuts of its faces together."]}}